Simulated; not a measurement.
{"material": "monolayer BiOBr on Ir(111)", "family": "contacts to monolayer semiconductors", "design": {"channel": "BiOBr", "contact": "Ir", "face": null}, "system": "monolayer BiOBr on Ir(111)", "channel": "BiOBr", "contact": "Ir", "contact_structure": "fcc", "contact_face": "(111)", "method": "One unstrained sheet on a slab of the contact, relaxed in r²SCAN+rVV10 by our DFT code, with 0.1 eV of Gaussian smearing, from a structure that the learned potential PET-MAD had chosen and relaxed. The Fermi level and the electrostatic potential are from r²SCAN+rVV10 single points in our DFT code. The work of separation is from r²SCAN+rVV10 single points on the whole and its two parts, in our DFT code. The free sheet's HSE06 band edges, from our DFT code, with spin–orbit shifts from HSE06 runs with and without the coupling in our DFT code, are placed by the electrostatic potential at the sheet's innermost atoms. The values are the cells' weighted mean. The check against measurements used spin–orbit shifts from r²SCAN+rVV10 in VASP, and wasn't repeated with the shifts that are used here.", "check_against_measurements": {"summary": "Against published spectra of 18 monolayers on clean conductors (such as those of Bruix et al.), hole barriers were 0.20 eV off (root mean square, and 0.64 at worst), and the change from one channel to another 0.13 eV off, while three monolayer transistors' electron barriers (Xing et al. and Liu et al.) were 0.16 to 0.63 eV under the calculated ones. The change from one contact to another is much less sure: in those spectra it was 0.23 eV off, no better than predicting no change (0.20), and in devices, mostly of thicker flakes that were calculated as one sheet, it was 0.34 eV off against 0.42, a gain that rests on one laboratory's series, with only 5 of 14 large calculated changes measured at half their size or more. One more measured contact gave no result, as its relaxation didn't settle. A later comparison, with one spectrum each of MoSSe, WSSe, PtTe₂, phosphorene, arsenene and PbI₂ (such as that of Sakano et al.), was worse: their hole barriers were 0.38 eV off (0.73 for phosphorene), and a change of channel 0.41 eV, against 0.73 for predicting none. Beyond those, only the dichalcogenides of Mo and W, PtSe₂, InSe and GaSe were compared. The other properties, the metallic compounds and most of the other contacts weren't.", "properties": {"electron barrier": {"bar": "missed, with an error of 0.23 eV in a change of contact in spectra, against 0.20 for predicting no change, though it met the bar in devices and, over all the spectra, for a change of channel", "least_change_taken_as_resolved": "0.45 eV"}, "hole barrier": {"bar": "missed, with an error of 0.23 eV in a change of contact in spectra, against 0.20 for predicting no change, though it met the bar in devices and, over all the spectra, for a change of channel", "least_change_taken_as_resolved": "0.45 eV"}}, "failed": {"a barrier's change between two contacts, against spectra": "an error in a change of 0.23 eV, against a bar of 0.40 and 0.20 for predicting no change, though it beat that against devices"}}, "limits": "This is an ideal, clean and static contact to an undoped sheet, unlike a metal that is evaporated straight onto one. The free sheet's edges are moved rigidly, which leaves out the contact's screening of the gap and the mixing of their states. Barriers read from transistors can be far lower. Only pure Fe, Co and Ni have spin, and no charge density wave is looked for, though a contact's free top layer can relax into one. The sheet can shift one thin slab's work function by up to about 0.3 eV.", "definitions": "The electron barrier is the sheet's conduction edge less the Fermi level, and the hole barrier the Fermi level less its valence edge. The spacing is between the two facing planes of atoms. The work of separation parts the two without letting either relax.", "free_sheet": {"structure": "matlockite type", "lattice_A": [3.898, 3.898], "ionisation_energy_eV": 7.879, "electron_affinity_eV": 4.886}, "values": {"electron_barrier_eV": -0.057, "hole_barrier_eV": 3.051, "work_function_of_slab_underside_eV": 5.64, "vacuum_level_change_on_adding_sheet_eV": -0.774, "rigid_work_of_separation_J_per_m2": 0.43, "spacing_between_outer_planes_A": 3.103}, "cells": [{"contact_thickness": "4 planes", "contact_strains": [0.017, -0.0214], "area_A2": 75.99, "weight": 0.5, "values": {"electron_barrier_eV": -0.023, "hole_barrier_eV": 3.016, "work_function_of_slab_underside_eV": 5.627, "vacuum_level_change_on_adding_sheet_eV": -0.727, "rigid_work_of_separation_J_per_m2": 0.422, "spacing_between_outer_planes_A": 3.145}, "largest_force_eV_per_A": 0.036, "structure_from_learned_potential": {"cell_A": [[3.898, 3.898, 0.0], [-11.695, 7.797, 0.0], [0.0, 0.0, 29.435]], "symbols": ["Bi", "Br", "Bi", "O", "O", "Br", "Bi", "Br", "Bi", "O", "O", "Br", "Bi", "Br", "Bi", "O", "O", "Br", "Bi", "Br", "Bi", "O", "O", "Br", "Bi", "Br", "Bi", "O", "O", "Br", "Ir", "Ir", "Ir", "Ir", "Ir", "Ir", "Ir", "Ir", "Ir", "Ir", "Ir", "Ir", "Ir", "Ir", "Ir", "Ir", "Ir", "Ir", "Ir", "Ir", "Ir", "Ir", "Ir", "Ir", "Ir", "Ir", "Ir", "Ir", "Ir", "Ir", "Ir", "Ir", "Ir", "Ir", "Ir", "Ir", "Ir", "Ir", "Ir", "Ir", "Ir", "Ir", "Ir", "Ir", "Ir", "Ir", "Ir", "Ir"], "positions_A": [[-9.651, 13.508, 20.828], [-7.706, 15.459, 22.426], [-7.71, 15.462, 18.33], [-9.656, 15.461, 19.564], [-7.701, 13.506, 19.557], [-9.648, 13.498, 16.677], [-5.764, 9.621, 20.831], [-3.806, 11.56, 22.427], [-3.804, 11.556, 18.336], [-5.761, 11.567, 19.556], [-3.808, 9.613, 19.569], [-5.757, 9.609, 16.676], [-5.756, 13.511, 20.828], [-3.807, 15.459, 22.435], [-3.811, 15.462, 18.311], [-5.751, 15.455, 19.557], [-3.813, 13.516, 19.555], [-5.773, 13.532, 16.559], [-1.859, 5.715, 20.832], [0.092, 7.661, 22.432], [0.093, 7.659, 18.33], [-1.855, 7.661, 19.56], [0.091, 5.716, 19.563], [-1.819, 5.677, 16.631], [-1.854, 9.609, 20.834], [0.09, 11.561, 22.428], [0.084, 11.566, 18.338], [-1.858, 11.562, 19.569], [0.094, 9.61, 19.56], [-1.883, 9.636, 16.676], [-7.17, 9.113, 13.548], [-4.558, 8.458, 13.541], [-9.112, 7.172, 13.545], [-6.514, 6.515, 13.561], [-3.916, 5.864, 13.539], [-1.316, 5.215, 13.574], [1.281, 4.564, 13.554], [-5.862, 3.917, 13.54], [-3.269, 3.271, 13.532], [-0.664, 2.619, 13.55], [1.934, 1.965, 13.606], [-0.014, 0.016, 13.538], [-6.714, 10.612, 11.364], [-8.014, 6.064, 11.364], [-8.663, 8.663, 11.364], [-6.064, 8.014, 11.364], [-3.465, 7.364, 11.364], [-0.866, 6.714, 11.364], [-2.166, 2.166, 11.364], [-5.414, 5.414, 11.364], [-2.816, 4.765, 11.364], [-0.217, 4.115, 11.364], [2.382, 3.465, 11.364], [0.433, 1.516, 11.364], [-10.179, 8.23, 9.183], [-7.58, 7.58, 9.183], [-8.23, 10.179, 9.183], [-5.631, 9.53, 9.183], [-6.931, 4.981, 9.183], [-4.332, 4.332, 9.183], [-1.733, 3.682, 9.183], [-4.981, 6.931, 9.183], [-2.382, 6.281, 9.183], [0.217, 5.631, 9.183], [-1.083, 1.083, 9.183], [0.866, 3.032, 9.183], [1.949, 1.949, 7.0], [-7.147, 9.096, 7.0], [0.0, 0.0, 7.0], [-9.096, 7.147, 7.0], [-6.497, 6.497, 7.0], [-3.898, 5.848, 7.0], [-1.3, 5.198, 7.0], [-4.548, 8.447, 7.0], [-5.848, 3.898, 7.0], [-3.249, 3.249, 7.0], [-0.65, 2.599, 7.0], [1.3, 4.548, 7.0]]}, "structure_after_dft": {"cell_A": [[3.898, 3.898, 0.0], [-11.695, 7.797, 0.0], [0.0, 0.0, 29.435]], "symbols": ["Bi", "Br", "Bi", "O", "O", "Br", "Bi", "Br", "Bi", "O", "O", "Br", "Bi", "Br", "Bi", "O", "O", "Br", "Bi", "Br", "Bi", "O", "O", "Br", "Bi", "Br", "Bi", "O", "O", "Br", "Ir", "Ir", "Ir", "Ir", "Ir", "Ir", "Ir", "Ir", "Ir", "Ir", "Ir", "Ir", "Ir", "Ir", "Ir", "Ir", "Ir", "Ir", "Ir", "Ir", "Ir", "Ir", "Ir", "Ir", "Ir", "Ir", "Ir", "Ir", "Ir", "Ir", "Ir", "Ir", "Ir", "Ir", "Ir", "Ir", "Ir", "Ir", "Ir", "Ir", "Ir", "Ir", "Ir", "Ir", "Ir", "Ir", "Ir", "Ir"], "positions_A": [[-9.657, 13.512, 20.789], [-7.711, 15.464, 22.379], [-7.708, 15.461, 18.282], [-9.659, 15.462, 19.536], [-7.705, 13.511, 19.54], [-9.656, 13.508, 16.727], [-5.762, 9.617, 20.79], [-3.808, 11.561, 22.379], [-3.809, 11.562, 18.286], [-5.761, 11.568, 19.54], [-3.811, 9.614, 19.539], [-5.76, 9.612, 16.736], [-5.76, 13.512, 20.796], [-3.811, 15.462, 22.386], [-3.812, 15.462, 18.293], [-5.758, 15.458, 19.54], [-3.816, 13.514, 19.54], [-5.769, 13.526, 16.644], [-1.862, 5.716, 20.787], [0.088, 7.664, 22.378], [0.093, 7.66, 18.285], [-1.86, 7.663, 19.533], [0.088, 5.716, 19.536], [-1.826, 5.684, 16.684], [-1.858, 9.611, 20.787], [0.087, 11.564, 22.377], [0.083, 11.568, 18.287], [-1.861, 11.564, 19.538], [0.09, 9.614, 19.533], [-1.881, 9.635, 16.717], [-7.158, 9.115, 13.553], [-4.56, 8.46, 13.553], [-9.114, 7.158, 13.552], [-6.515, 6.516, 13.559], [-3.912, 5.869, 13.55], [-1.315, 5.214, 13.574], [1.282, 4.565, 13.555], [-5.867, 3.913, 13.55], [-3.269, 3.269, 13.547], [-0.666, 2.617, 13.554], [1.935, 1.964, 13.587], [-0.016, 0.017, 13.547], [-6.714, 10.612, 11.378], [-8.014, 6.064, 11.378], [-8.663, 8.663, 11.378], [-6.064, 8.014, 11.378], [-3.465, 7.364, 11.378], [-0.866, 6.714, 11.378], [-2.166, 2.166, 11.378], [-5.414, 5.414, 11.378], [-2.816, 4.765, 11.378], [-0.217, 4.115, 11.378], [2.382, 3.465, 11.378], [0.433, 1.516, 11.378], [-10.179, 8.23, 9.193], [-7.58, 7.58, 9.193], [-8.23, 10.179, 9.193], [-5.631, 9.53, 9.193], [-6.931, 4.981, 9.193], [-4.332, 4.332, 9.193], [-1.733, 3.682, 9.193], [-4.981, 6.931, 9.193], [-2.382, 6.281, 9.193], [0.217, 5.631, 9.193], [-1.083, 1.083, 9.193], [0.866, 3.032, 9.193], [1.949, 1.949, 7.017], [-7.147, 9.096, 7.017], [0.0, 0.0, 7.017], [-9.096, 7.147, 7.017], [-6.497, 6.497, 7.017], [-3.898, 5.848, 7.017], [-1.3, 5.198, 7.017], [-4.548, 8.447, 7.017], [-5.848, 3.898, 7.017], [-3.249, 3.249, 7.017], [-0.65, 2.599, 7.017], [1.3, 4.548, 7.017]]}}, {"contact_thickness": "5 planes", "contact_strains": [0.017, -0.0214], "area_A2": 75.99, "weight": 0.5, "values": {"electron_barrier_eV": -0.091, "hole_barrier_eV": 3.085, "work_function_of_slab_underside_eV": 5.652, "vacuum_level_change_on_adding_sheet_eV": -0.821, "rigid_work_of_separation_J_per_m2": 0.438, "spacing_between_outer_planes_A": 3.061}, "largest_force_eV_per_A": 0.01, "structure_from_learned_potential": {"cell_A": [[3.898, 3.898, 0.0], [-11.695, 7.797, 0.0], [0.0, 0.0, 31.697]], "symbols": ["Bi", "Br", "Bi", "O", "O", "Br", "Bi", "Br", "Bi", "O", "O", "Br", "Bi", "Br", "Bi", "O", "O", "Br", "Bi", "Br", "Bi", "O", "O", "Br", "Bi", "Br", "Bi", "O", "O", "Br", "Ir", "Ir", "Ir", "Ir", "Ir", "Ir", "Ir", "Ir", "Ir", "Ir", "Ir", "Ir", "Ir", "Ir", "Ir", "Ir", "Ir", "Ir", "Ir", "Ir", "Ir", "Ir", "Ir", "Ir", "Ir", "Ir", "Ir", "Ir", "Ir", "Ir", "Ir", "Ir", "Ir", "Ir", "Ir", "Ir", "Ir", "Ir", "Ir", "Ir", "Ir", "Ir", "Ir", "Ir", "Ir", "Ir", "Ir", "Ir", "Ir", "Ir", "Ir", "Ir", "Ir", "Ir", "Ir", "Ir", "Ir", "Ir", "Ir", "Ir"], "positions_A": [[-9.655, 13.511, 23.091], [-7.71, 15.462, 24.688], [-7.714, 15.465, 20.59], [-9.659, 15.463, 21.826], [-7.704, 13.51, 21.82], [-9.651, 13.501, 18.942], [-5.767, 9.622, 23.094], [-3.81, 11.561, 24.689], [-3.809, 11.56, 20.597], [-5.764, 11.57, 21.821], [-3.812, 9.615, 21.83], [-5.761, 9.613, 18.94], [-5.761, 13.514, 23.093], [-3.811, 15.462, 24.696], [-3.815, 15.464, 20.582], [-5.756, 15.458, 21.82], [-3.817, 13.517, 21.82], [-5.776, 13.533, 18.821], [-1.862, 5.717, 23.095], [0.088, 7.664, 24.691], [0.089, 7.662, 20.595], [-1.86, 7.663, 21.823], [0.087, 5.717, 21.825], [-1.821, 5.679, 18.891], [-1.859, 9.612, 23.096], [0.086, 11.564, 24.69], [0.081, 11.568, 20.599], [-1.862, 11.565, 21.83], [0.09, 9.614, 21.823], [-1.887, 9.64, 18.937], [-7.168, 9.11, 15.782], [-4.556, 8.456, 15.774], [-9.109, 7.169, 15.779], [-6.512, 6.513, 15.795], [-3.913, 5.862, 15.773], [-1.313, 5.212, 15.808], [1.283, 4.561, 15.788], [-5.86, 3.915, 15.774], [-3.267, 3.268, 15.765], [-0.661, 2.617, 15.784], [1.937, 1.963, 15.838], [-0.012, 0.014, 15.766], [-6.714, 10.612, 13.61], [-8.014, 6.064, 13.61], [-8.663, 8.663, 13.61], [-6.064, 8.014, 13.61], [-3.465, 7.364, 13.61], [-0.866, 6.714, 13.61], [-2.166, 2.166, 13.61], [-5.414, 5.414, 13.61], [-2.816, 4.765, 13.61], [-0.217, 4.115, 13.61], [2.382, 3.465, 13.61], [0.433, 1.516, 13.61], [-10.179, 8.23, 11.392], [-7.58, 7.58, 11.392], [-8.23, 10.179, 11.392], [-5.631, 9.53, 11.392], [-6.931, 4.981, 11.392], [-4.332, 4.332, 11.392], [-1.733, 3.682, 11.392], [-4.981, 6.931, 11.392], [-2.382, 6.281, 11.392], [0.217, 5.631, 11.392], [-1.083, 1.083, 11.392], [0.866, 3.032, 11.392], [1.949, 1.949, 9.169], [-7.147, 9.096, 9.169], [0.0, 0.0, 9.169], [-9.096, 7.147, 9.169], [-6.497, 6.497, 9.169], [-3.898, 5.848, 9.169], [-1.3, 5.198, 9.169], [-4.548, 8.447, 9.169], [-5.848, 3.898, 9.169], [-3.249, 3.249, 9.169], [-0.65, 2.599, 9.169], [1.3, 4.548, 9.169], [2.382, 3.465, 7.0], [-6.714, 10.612, 7.0], [0.433, 1.516, 7.0], [-8.663, 8.663, 7.0], [-6.064, 8.014, 7.0], [-3.465, 7.364, 7.0], [-0.866, 6.714, 7.0], [-8.014, 6.064, 7.0], [-5.414, 5.414, 7.0], [-2.816, 4.765, 7.0], [-0.217, 4.115, 7.0], [-2.166, 2.166, 7.0]]}, "structure_after_dft": {"cell_A": [[3.898, 3.898, 0.0], [-11.695, 7.797, 0.0], [0.0, 0.0, 31.697]], "symbols": ["Bi", "Br", "Bi", "O", "O", "Br", "Bi", "Br", "Bi", "O", "O", "Br", "Bi", "Br", "Bi", "O", "O", "Br", "Bi", "Br", "Bi", "O", "O", "Br", "Bi", "Br", "Bi", "O", "O", "Br", "Ir", "Ir", "Ir", "Ir", "Ir", "Ir", "Ir", "Ir", "Ir", "Ir", "Ir", "Ir", "Ir", "Ir", "Ir", "Ir", "Ir", "Ir", "Ir", "Ir", "Ir", "Ir", "Ir", "Ir", "Ir", "Ir", "Ir", "Ir", "Ir", "Ir", "Ir", "Ir", "Ir", "Ir", "Ir", "Ir", "Ir", "Ir", "Ir", "Ir", "Ir", "Ir", "Ir", "Ir", "Ir", "Ir", "Ir", "Ir", "Ir", "Ir", "Ir", "Ir", "Ir", "Ir", "Ir", "Ir", "Ir", "Ir", "Ir", "Ir"], "positions_A": [[-9.654, 13.511, 22.971], [-7.709, 15.464, 24.561], [-7.711, 15.467, 20.466], [-9.658, 15.464, 21.723], [-7.703, 13.512, 21.716], [-9.659, 13.512, 18.914], [-5.766, 9.623, 22.971], [-3.809, 11.564, 24.56], [-3.805, 11.56, 20.47], [-5.763, 11.573, 21.715], [-3.811, 9.616, 21.725], [-5.758, 9.612, 18.926], [-5.76, 13.515, 22.972], [-3.81, 15.464, 24.568], [-3.814, 15.466, 20.462], [-5.756, 15.459, 21.716], [-3.818, 13.518, 21.714], [-5.775, 13.536, 18.794], [-1.862, 5.718, 22.976], [0.09, 7.665, 24.566], [0.093, 7.662, 20.473], [-1.86, 7.664, 21.721], [0.088, 5.718, 21.723], [-1.821, 5.68, 18.872], [-1.858, 9.613, 22.976], [0.085, 11.568, 24.563], [0.083, 11.57, 20.476], [-1.862, 11.566, 21.725], [0.091, 9.616, 21.721], [-1.885, 9.641, 18.909], [-7.156, 9.115, 15.816], [-4.558, 8.459, 15.817], [-9.112, 7.159, 15.815], [-6.512, 6.515, 15.826], [-3.91, 5.87, 15.812], [-1.314, 5.215, 15.844], [1.283, 4.567, 15.818], [-5.866, 3.913, 15.812], [-3.268, 3.272, 15.812], [-0.666, 2.619, 15.818], [1.938, 1.963, 15.868], [-0.014, 0.017, 15.813], [-6.714, 10.612, 13.65], [-8.014, 6.064, 13.65], [-8.663, 8.663, 13.65], [-6.064, 8.014, 13.65], [-3.465, 7.364, 13.65], [-0.866, 6.714, 13.65], [-2.166, 2.166, 13.65], [-5.414, 5.414, 13.65], [-2.816, 4.765, 13.65], [-0.217, 4.115, 13.65], [2.382, 3.465, 13.65], [0.433, 1.516, 13.65], [-10.179, 8.23, 11.441], [-7.58, 7.58, 11.441], [-8.23, 10.179, 11.441], [-5.631, 9.53, 11.441], [-6.931, 4.981, 11.441], [-4.332, 4.332, 11.441], [-1.733, 3.682, 11.441], [-4.981, 6.931, 11.441], [-2.382, 6.281, 11.441], [0.217, 5.631, 11.441], [-1.083, 1.083, 11.441], [0.866, 3.032, 11.441], [1.949, 1.949, 9.224], [-7.147, 9.096, 9.224], [0.0, 0.0, 9.224], [-9.096, 7.147, 9.224], [-6.497, 6.497, 9.224], [-3.898, 5.848, 9.224], [-1.3, 5.198, 9.224], [-4.548, 8.447, 9.224], [-5.848, 3.898, 9.224], [-3.249, 3.249, 9.224], [-0.65, 2.599, 9.224], [1.3, 4.548, 9.224], [2.382, 3.465, 7.056], [-6.714, 10.612, 7.056], [0.433, 1.516, 7.056], [-8.663, 8.663, 7.056], [-6.064, 8.014, 7.056], [-3.465, 7.364, 7.056], [-0.866, 6.714, 7.056], [-8.014, 6.064, 7.056], [-5.414, 5.414, 7.056], [-2.816, 4.765, 7.056], [-0.217, 4.115, 7.056], [-2.166, 2.166, 7.056]]}}], "run_times": ["starting structure from the learned potential PET-MAD, 2 runs (78 to 90 atoms): 47 to 77 s each on 16 vCPUs (AMD EPYC).", "r²SCAN+rVV10 relaxation in our DFT code, 2 runs (78 to 90 atoms): 827 to 1,958 s each on 16 vCPUs (AMD EPYC).", "r²SCAN+rVV10 single point in our DFT code, 2 runs (78 to 90 atoms): 161 to 229 s each on 60 vCPUs (AMD EPYC).", "r²SCAN+rVV10 single points on the whole and its two parts in our DFT code, 2 runs (78 to 90 atoms): 240 to 276 s each on 16 vCPUs (AMD EPYC).", "HSE06 run on the free sheet of BiOBr for its spin–orbit shifts, without the coupling, started from r²SCAN, in our DFT code (6 atoms): 557 s on 16 vCPUs (Intel Xeon).", "HSE06 run on the free sheet of BiOBr for its spin–orbit shifts, with the coupling, started from r²SCAN, in our DFT code (6 atoms): 3,389 s on 16 vCPUs (Intel Xeon)."]}